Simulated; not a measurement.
{"defect": "interstitial O", "place": "0.1 Å into the amorphous HfO₂ from interface 2, amorphous InGa₃Zn₂O₈ over amorphous HfO₂", "stack": "amorphous HfO₂ on amorphous InGa₃Zn₂O₈", "series": ["interstitial O in a stack of amorphous HfO₂ on amorphous InGa₃Zn₂O₈, by its depth at interface 2, amorphous InGa₃Zn₂O₈ over amorphous HfO₂", "an interstitial at one place by the interface (at atom O125) in a stack of amorphous HfO₂ on amorphous InGa₃Zn₂O₈, by its element"], "model": "The clean cell has 260 atoms and is 11.0 × 11.0 Å in the plane. It repeats 14 Å of amorphous InGa₃Zn₂O₈ and 12 Å of amorphous HfO₂, with no vacuum. The periodic stack has 14 Å of amorphous InGa₃Zn₂O₈ and 12 Å of amorphous HfO₂, with two abrupt interfaces and no hydrogen. Both glasses were melted and quenched together, with walls to keep their cations from mixing, on the learned potential NEP89, and then annealed on the learned potential PET-MAD, while a restraint kept the layers from polarising along the normal. This one was chosen from 8 that r²SCAN relaxed, by their energies, gaps, built-in fields and odd coordinations. It was quenched as InGaZnO₄, and Ga then replaced half of the In, evenly in depth and on the sites with fewer neighbours. r²SCAN aged it by keeping whichever of 601 local disturbances lowered it, and relaxed its atoms and its period at a fixed area. The glass rearranged on that replacement, with atoms moving by up to 2.3 Å, so a site may have other neighbours than in the InGaZnO₄ stack. It is one model of many possible local structures.", "method": "Plane-wave PAW DFT in our DFT code, with waves that fade out about a cutoff of 510 eV and end at 561, the one k-point (¼, ¼, ¼) and 0.01 eV of Gaussian smearing. The meta-GGA r²SCAN and the screened hybrid HSE06 each relaxed all the atoms, at a fixed lattice. The learned potential PET-MAD, which knows no charge, relaxed 76 starts near this site and proposed 32 forms. Rough neutral single points, and then the relaxed states' orbitals, suggested which charges could be stable with the Fermi level between about -0.2 and 4.5 eV on HSE06's scale below. No charge past ±4 was tried, nor past ±2 in a cell that differs from the clean one only by an O atom or an added H. r²SCAN relaxed the likeliest forms, and some that were built by rule, with the charge +2, +1, 0, −1 or −2. In each charge that it held, it also relaxed any new form among the lowest two that another learned potential found from those forms and 32 or more distortions. That search had two rounds, whose starts and forms are counted together, repeats included. The second had more and other distortions, and handed up to twice as many forms to r²SCAN. HSE06 relaxed the lowest of them and further starts, with the charge +2, +1, 0, −1 or −2. Each charge's lowest state was then solved again, in every functional, with a free spin and a search for lower electronic states. A charge counts only if it stays at the defect. Its periodic images are removed by this study's own solution of Komsa and Pasquarello's model, with a Gaussian charge and a fitted dipole between layers of calculated permittivity, lined up at the far atoms. As a check, HSE06 relaxed each state again in a cell of twice the area, without that search. A layer's band edges are calculated apart, in the same functional on a k-mesh, and lined up by the potential at its inner atoms. They are the bulk material's, and lack a thin layer's confinement, though a monolayer's are those of the lone sheet. A crystal's have r²SCAN's shift from spin–orbit coupling, which nothing else has, and a glass's lie in the tails of its bands. No energy has vibrations or temperature.", "known_errors": "Against 10 measured levels of dangling bonds at Si and SiC under SiO₂, HSE06 was 0.58 eV off on average (28% of the gap). That failed our check, as it did no better between like cases than predicting no change. On Si its +1/0 levels were on average 0.31 eV too low (28%), and its 0/−1 levels 0.13 eV too high (12%). On SiC those of a C adatom over a second-layer C, which may not be the measured centre, were 2.01 eV too high (62%). Against 46 measured levels of main-group defects in bulk crystals, placed in the middle of such stacks' channels, HSE06 gave a value for 43, and was 0.13 eV off on average (7% of the gap). That missed our marks, but beat predicting no change between like cases. Against 24 measured levels of transition metals placed likewise, HSE06 was 0.18 eV off on average (13% of the gap). That passed our check. Against 9 measured levels in insulators, which are less surely assigned, HSE06 gave a value for 7, and was 0.54 eV off on average (8% of the insulator's calculated gap), mostly too low. That missed our marks, but beat predicting no change between like cases. Against 36 measured valence offsets at insulators, HSE06 was 0.73 eV off on average (36% of their size), mostly too low. That missed our marks, but beat predicting no change between like cases. HSE06's isotropic hyperfine couplings were a median of 22% from 9 measured ones. That missed our marks, but beat predicting no change between like cases. A 4×4 k-mesh moved r²SCAN's formation energies of seven defects by up to 0.03 eV (about 1%) in a stack on Si that is 12 Å wide, and a Si vacancy's by 0.18 eV (about 5%) in one of 11 Å. The search for forms had one round unless the method says two, and it can miss a lower one, above all in a glass. After one round, a harder search put some charge over 0.1 eV lower in r²SCAN in 18 of 70 random defects, by 0.55 eV on average (19% of those formation energies) and up to 1.3. After two, a third round did so in 8 of 50 others, by 0.47 eV on average (23% of those formation energies) and up to 1.0. A state with fewer than two unpaired electrons had our DFT code's light search for lower electronic states, and its standard one lowered none of 180 such states. In 139 defects, VASP's r²SCAN levels on the same structures differed by 0.02 eV on average (0.8% of the first layer's HSE06 gap).", "notes": ["In HSE06's charge −2 the atoms that have moved or rebonded reach nearly or right across the cell, so that form may need its own periodic images. ", "The defect may have further levels in its own layer's wider gap, since a charge whose orbital lies in the bands of amorphous InGa₃Zn₂O₈ can't be kept on it here.", "A level within about 1 eV of an edge of amorphous HfO₂ may be that of a carrier which the glass traps by itself, beside the defect.", "In HSE06 the valence band of amorphous HfO₂ reaches into the gap of amorphous InGa₃Zn₂O₈, to 0.07 eV, so a level or a Fermi level under that lies in that band."], "conventions": "Edges, levels and orbitals count from each functional's own valence edge of amorphous InGa₃Zn₂O₈, where that layer comes nearest to the defect. A formation energy has the Fermi level there, and exchanges atoms with O₂ molecules. Atoms keep their numbers in the clean stack. The near atoms' places count from the defect's centre, with z across the layers. Each is at its periodic image nearest that, so a bond may cross the cell's edge. An IAO charge is an atom's charge in our DFT code's intrinsic atomic orbitals. A distortion includes any shift of whole layers against each other, which so small a cell can exaggerate.", "band_edges_eV": {"HSE06": {"amorphous InGa₃Zn₂O₈": {"valence": 0.0, "conduction": 2.86}, "amorphous HfO₂": {"valence": 0.07, "conduction": 5.62}}, "HISS": {"amorphous InGa₃Zn₂O₈": {"valence": 0.0, "conduction": 3.81}, "amorphous HfO₂": {"valence": 0.13, "conduction": 6.49}}, "TASK": {"amorphous InGa₃Zn₂O₈": {"valence": 0.0, "conduction": 2.71}, "amorphous HfO₂": {"valence": -0.09, "conduction": 5.23}}, "r²SCAN": {"amorphous InGa₃Zn₂O₈": {"valence": 0.0, "conduction": 1.71}, "amorphous HfO₂": {"valence": -0.08, "conduction": 4.37}}}, "lowest held charges as the Fermi level rises through the gap of amorphous InGa₃Zn₂O₈": {"HSE06": ["+2", "+1", "0", "−2"], "HISS": ["+2", "0", "−2"], "TASK": ["0", "−2"], "r²SCAN": ["0", "−2"]}, "charge_transition_levels": [{"charges": "+2/+1", "eV": {"HSE06": 0.6, "HISS": 1.18, "TASK": -0.82}, "against amorphous InGa₃Zn₂O₈": {"in the gap": ["HSE06", "HISS"], "under the valence edge": ["TASK"]}, "in_HSE06": {"both_charges_can_be_the_lowest": true, "mass_weighted_distortion_angstrom_root_u": 18.0, "note": "The two charges differ in their bonds, so the distortion and any relaxation energy include that rebonding, which may have a barrier.", "from the edges of amorphous InGa₃Zn₂O₈, eV": {"over_valence": 0.6, "under_conduction": 2.26}, "from the edges of amorphous HfO₂, eV": {"over_valence": 0.54, "under_conduction": 5.02}, "eV in a cell of twice the area": 0.49}}, {"charges": "+1/0", "eV": {"HSE06": 0.68, "HISS": 1.17, "TASK": -0.45, "r²SCAN": -0.23}, "against amorphous InGa₃Zn₂O₈": {"in the gap": ["HSE06", "HISS"], "under the valence edge": ["TASK", "r²SCAN"]}, "in_HSE06": {"both_charges_can_be_the_lowest": true, "mass_weighted_distortion_angstrom_root_u": 11.9, "note": "The two charges differ in their bonds, so the distortion and any relaxation energy include that rebonding, which may have a barrier.", "from the edges of amorphous InGa₃Zn₂O₈, eV": {"over_valence": 0.68, "under_conduction": 2.18}, "from the edges of amorphous HfO₂, eV": {"over_valence": 0.61, "under_conduction": 4.94}, "at the fixed atoms of charge +1": {"vertical_level_eV": 2.42, "relaxation_energy_eV": 1.75}, "eV in a cell of twice the area": 0.79}}, {"charges": "0/−1", "eV": {"HSE06": 2.27, "HISS": 2.91, "TASK": 1.1, "r²SCAN": 1.1}, "against amorphous InGa₃Zn₂O₈": {"in the gap": ["HSE06", "HISS", "TASK", "r²SCAN"]}, "in_HSE06": {"both_charges_can_be_the_lowest": false, "note": "The two charges differ in their bonds, so the distortion and any relaxation energy include that rebonding, which may have a barrier.", "from the edges of amorphous InGa₃Zn₂O₈, eV": {"over_valence": 2.27, "under_conduction": 0.59}, "from the edges of amorphous HfO₂, eV": {"over_valence": 2.2, "under_conduction": 3.35}, "at the fixed atoms of charge −1": {"vertical_level_eV": 0.09, "relaxation_energy_eV": 2.18}, "eV in a cell of twice the area": 2.19}}, {"charges": "0/−2", "eV": {"HSE06": 1.86, "HISS": 2.41, "TASK": 0.87, "r²SCAN": 0.92}, "against amorphous InGa₃Zn₂O₈": {"in the gap": ["HSE06", "HISS", "TASK", "r²SCAN"]}, "in_HSE06": {"both_charges_can_be_the_lowest": true, "mass_weighted_distortion_angstrom_root_u": 23.3, "note": "The two charges differ in their bonds, so the distortion and any relaxation energy include that rebonding, which may have a barrier.", "from the edges of amorphous InGa₃Zn₂O₈, eV": {"over_valence": 1.86, "under_conduction": 1.0}, "from the edges of amorphous HfO₂, eV": {"over_valence": 1.79, "under_conduction": 3.76}}}, {"charges": "−1/−2", "eV": {"HSE06": 1.45, "HISS": 1.9, "TASK": 0.63, "r²SCAN": 0.74}, "against amorphous InGa₃Zn₂O₈": {"in the gap": ["HSE06", "HISS", "TASK", "r²SCAN"]}, "in_HSE06": {"both_charges_can_be_the_lowest": false, "mass_weighted_distortion_angstrom_root_u": 22.6, "note": "The two charges differ in their bonds, so the distortion and any relaxation energy include that rebonding, which may have a barrier.", "from the edges of amorphous InGa₃Zn₂O₈, eV": {"over_valence": 1.45, "under_conduction": 1.41}, "from the edges of amorphous HfO₂, eV": {"over_valence": 1.38, "under_conduction": 4.17}, "at the fixed atoms of charge −1": {"vertical_level_eV": 3.53, "relaxation_energy_eV": 2.09}}}], "U = E(q+1) + E(q−1) − 2E(q), in eV, by q": {"+1": {"HSE06": 0.07, "HISS": -0.01, "TASK": 0.37}, "0": {"HSE06": 1.59, "HISS": 1.74, "TASK": 1.55, "r²SCAN": 1.33}, "−1": {"HSE06": -0.82, "HISS": -1.01, "TASK": -0.47, "r²SCAN": -0.36}}, "charge_states": [{"charge": "+2", "formation_energy_eV": {"HSE06": -0.66, "HISS": -1.85}, "in_HSE06": {"net_spin_moment_mu_B": 0, "atoms": [{"atom": "O261", "bonds_angstrom": {"O61": 1.399, "O125": 1.427, "Hf151": 2.437}, "bond_angles_degrees": [105.8, 114.0, 115.2], "iao_charge": 0.0}, {"atom": "Ga27", "bonds_angstrom": {"O81": 1.844, "O75": 1.871, "O240": 1.873, "O181": 1.886}, "bond_angles_degrees": [86.0, 94.6, 103.6, 114.9, 124.1, 132.0], "iao_charge": 1.05, "iao_charge_in_the_clean_stack": 1.04}, {"atom": "O61", "bonds_angstrom": {"O261": 1.399, "Hf150": 2.138, "In39": 2.312}, "bond_angles_degrees": [90.4, 110.9, 114.6], "iao_charge": -0.4, "iao_charge_in_the_clean_stack": -0.79}, {"atom": "In32", "bonds_angstrom": {"O230": 2.074, "O93": 2.131, "O233": 2.226, "O70": 2.243, "O231": 2.323, "O75": 2.395}, "iao_charge": 1.19, "iao_charge_in_the_clean_stack": 1.19}, {"atom": "O192", "bonds_angstrom": {"Hf152": 2.021, "Hf155": 2.058, "Hf151": 2.116}, "bond_angles_degrees": [103.6, 119.4, 132.8], "iao_charge": -0.75, "iao_charge_in_the_clean_stack": -0.81}, {"atom": "Zn44", "bonds_angstrom": {"O186": 1.953, "O231": 1.982, "O110": 2.043, "O134": 2.087}, "bond_angles_degrees": [87.2, 95.1, 109.0, 109.4, 126.2, 128.2], "iao_charge": 1.53, "iao_charge_in_the_clean_stack": 1.52}, {"atom": "O230", "bonds_angstrom": {"Zn50": 1.881, "Hf155": 2.063, "In32": 2.074}, "bond_angles_degrees": [103.4, 117.0, 126.7], "iao_charge": -0.97, "iao_charge_in_the_clean_stack": -1.03}, {"atom": "Zn49", "bonds_angstrom": {"O228": 1.992, "O110": 2.003, "O99": 2.062, "O98": 2.12}, "bond_angles_degrees": [80.5, 85.0, 89.1, 108.5, 123.2, 125.9], "iao_charge": 1.49, "iao_charge_in_the_clean_stack": 1.47}], "new_bonds_angstrom": {"In32–O233": 2.23, "Zn49–O99": 2.06, "O61–O261": 1.4, "O106–Hf162": 2.09, "O125–O261": 1.43, "Hf151–O261": 2.44}, "broken_bonds_angstrom": {"Ga27–O61": 2.69, "In32–O192": 3.0, "Zn44–O230": 2.72, "Zn49–O96": 2.39, "Zn50–O125": 2.87, "O99–Hf162": 3.74, "O125–Hf155": 3.04}, "largest_move_of_a_host_atom_angstrom": {"within 5 Å": 0.88, "beyond": 0.89}, "included_correction_for_periodic_images_eV": 0.23, "near_atoms_angstrom": {"O61": [0.24, 0.35, 0.29], "O261": [-0.83, -0.46, -0.12], "O125": [-1.96, 0.4, -0.19], "Hf150": [1.22, 1.39, -1.29], "O207": [1.9, -1.43, -0.8], "In39": [-1.23, 1.75, 1.41], "O100": [0.38, 0.07, -2.64], "O75": [1.04, -1.33, 2.12], "O225": [-0.36, 2.71, -0.27], "Hf151": [-0.37, -1.76, -2.13], "Ga31": [1.7, -2.42, 0.73], "Ga27": [1.51, 0.4, 2.66], "O70": [-1.65, 0.04, 2.67], "In32": [-1.23, -2.07, 2.05], "O181": [0.6, 2.05, 2.54], "O192": [-1.74, -2.73, -0.84], "O233": [0.14, -3.47, 0.99], "O106": [-2.53, -0.9, -2.48], "O230": [-3.11, -1.75, 1.23], "O81": [3.18, 1.14, 2.44], "Zn50": [-3.68, -0.15, 2.04], "Hf155": [-3.68, -2.06, -0.73], "O240": [1.13, -0.18, 4.4], "Hf152": [-0.89, -4.54, -0.54], "O93": [-0.74, -2.27, 4.11], "O231": [-2.23, -4.11, 2.54], "O99": [5.12, 2.65, 0.25], "O186": [-4.8, -3.45, 0.25], "Zn44": [-4.11, -4.18, 1.93], "O110": [-3.86, 4.8, 1.71], "O228": [4.2, 4.01, 3.46], "O98": [4.38, 5.15, 0.93], "Zn49": [5.5, 3.69, 1.99], "O134": [5.16, -3.81, 3.02]}}, "change of HSE06's formation energy in a cell of twice the area, eV": 0.01}, {"charge": "+1", "formation_energy_eV": {"HSE06": -0.05, "HISS": -0.67, "r²SCAN": 0.67}, "in_HSE06": {"net_spin_moment_mu_B": 1, "atoms": [{"atom": "O261", "bonds_angstrom": {"O61": 1.289, "Hf151": 2.386, "In32": 2.403}, "bond_angles_degrees": [114.1, 120.9, 124.4], "iao_charge": -0.17}, {"atom": "O61", "bonds_angstrom": {"O261": 1.289, "Hf150": 2.209, "In39": 2.446}, "bond_angles_degrees": [106.1, 110.5, 119.9], "iao_charge": -0.2, "iao_charge_in_the_clean_stack": -0.79}, {"atom": "Ga27", "bonds_angstrom": {"O181": 1.852, "O81": 1.861, "O75": 1.876, "O240": 1.878}, "bond_angles_degrees": [85.0, 97.0, 105.1, 113.8, 120.4, 133.7], "iao_charge": 1.04, "iao_charge_in_the_clean_stack": 1.04}, {"atom": "In32", "bonds_angstrom": {"O230": 2.095, "O93": 2.153, "O70": 2.268, "O233": 2.284, "O231": 2.325, "O261": 2.403, "O75": 2.445}, "iao_charge": 1.18, "iao_charge_in_the_clean_stack": 1.19}, {"atom": "O192", "bonds_angstrom": {"Hf152": 1.999, "Hf155": 2.046, "Hf151": 2.144}, "bond_angles_degrees": [103.0, 109.0, 139.9], "iao_charge": -0.75, "iao_charge_in_the_clean_stack": -0.81}, {"atom": "Hf151", "bonds_angstrom": {"O200": 1.942, "O100": 2.027, "O106": 2.095, "O111": 2.113, "O192": 2.144, "O261": 2.386}, "iao_charge": 1.55, "iao_charge_in_the_clean_stack": 1.57}, {"atom": "O207", "bonds_angstrom": {"Ga31": 1.824, "Hf149": 2.065, "Hf150": 2.689}, "bond_angles_degrees": [93.7, 116.6, 136.8], "iao_charge": -0.82, "iao_charge_in_the_clean_stack": -0.82}], "new_bonds_angstrom": {"In32–O261": 2.4, "In39–O204": 2.45, "O61–O261": 1.29, "Hf151–O261": 2.39}, "broken_bonds_angstrom": {"Ga27–O61": 2.71, "In32–O192": 2.86, "Hf151–O207": 3.0}, "largest_move_of_a_host_atom_angstrom": {"within 5 Å": 0.57, "beyond": 0.4}, "hirshfeld_spins": {"O261": 0.47, "O61": 0.4}, "hyperfine_couplings_MHz": [{"atom": "O261", "isotope": "O-17", "isotropic": -49.4, "principal_values": [-228.8, 38.2, 42.6]}, {"atom": "O61", "isotope": "O-17", "isotropic": -44.3, "principal_values": [-199.6, 31.3, 35.4]}, {"atom": "In39", "isotope": "In-115", "isotropic": -39.3, "principal_values": [-42.2, -41.3, -34.4]}, {"atom": "O225", "isotope": "O-17", "isotropic": -14.4, "principal_values": [-26.3, -8.6, -8.4]}], "localised_orbitals": [{"eV": 1.91, "spin": "down", "filling": 0.0, "share_on_the_near_atoms": 0.95, "largest_shares": {"O261": 0.44, "O61": 0.37}}], "included_correction_for_periodic_images_eV": 0.07, "near_atoms_angstrom": {"O61": [0.15, 0.23, 0.28], "O261": [-0.45, -0.89, 0.03], "Hf150": [1.31, 1.23, -1.31], "O207": [2.05, -1.27, -0.67], "O225": [-0.22, 2.5, -0.27], "In39": [-1.56, 1.73, 1.18], "O100": [0.4, -0.04, -2.65], "O75": [1.14, -1.31, 2.13], "Hf151": [-0.49, -1.8, -2.17], "O125": [-2.89, 0.35, 0.1], "Ga27": [1.51, 0.46, 2.61], "Ga31": [1.79, -2.42, 0.73], "In32": [-1.18, -2.06, 2.0], "O70": [-1.71, 0.05, 2.62], "O181": [0.57, 2.05, 2.45], "O192": [-1.69, -2.81, -0.71], "O106": [-2.45, -1.12, -2.44], "O233": [0.28, -3.51, 1.0], "O230": [-3.19, -2.04, 1.4], "O111": [0.5, -3.62, -1.79], "O81": [3.21, 1.18, 2.37], "Hf155": [-3.58, -2.03, -0.74], "Hf149": [4.0, -1.0, -1.3], "O240": [1.18, -0.12, 4.37], "Hf152": [-0.76, -4.57, -0.52], "O93": [-0.71, -2.18, 4.1], "O200": [-0.84, -2.53, -3.93], "O231": [-1.95, -4.17, 2.59]}}, "change of HSE06's formation energy in a cell of twice the area, eV": -0.1, "higher_forms_without_the_electronic_search": {"HSE06": [{"eV_higher": 0.23, "net_spin_moment_mu_B": 1, "new_bonds_angstrom": {"In39–O261": 2.33, "O125–O261": 1.3}, "broken_bonds_angstrom": {"In39–O125": 2.97, "Zn50–O125": 2.44}}], "r²SCAN": [{"eV_higher": 0.18, "net_spin_moment_mu_B": 1, "new_bonds_angstrom": {"In39–O261": 2.27, "O125–O261": 1.35}, "broken_bonds_angstrom": {"In39–O125": 2.93}}, {"eV_higher": 0.27, "net_spin_moment_mu_B": 1, "new_bonds_angstrom": {"O125–O261": 1.36, "Hf155–O261": 2.31}, "broken_bonds_angstrom": {"O125–Hf155": 3.17}}]}}, {"charge": "0", "formation_energy_eV": {"HSE06": 0.62, "HISS": 0.5, "r²SCAN": 0.44}, "in_HSE06": {"net_spin_moment_mu_B": 0, "atoms": [{"atom": "O261", "bonds_angstrom": {"O61": 1.458, "Hf150": 2.213, "In39": 2.401, "Hf151": 2.661}, "bond_angles_degrees": [63.8, 89.7, 99.7, 102.9, 123.3, 136.0], "iao_charge": -0.45}, {"atom": "In39", "bonds_angstrom": {"O225": 2.084, "O102": 2.104, "O70": 2.148, "O125": 2.226, "O181": 2.359, "O261": 2.401}, "iao_charge": 1.18, "iao_charge_in_the_clean_stack": 1.18}, {"atom": "O61", "bonds_angstrom": {"O261": 1.458, "Ga27": 1.929, "Hf150": 2.042}, "bond_angles_degrees": [76.4, 114.9, 154.6], "iao_charge": -0.38, "iao_charge_in_the_clean_stack": -0.79}], "new_bonds_angstrom": {"In39–O261": 2.4, "O61–O261": 1.46, "Hf150–O261": 2.21, "Hf151–O261": 2.66}, "broken_bonds_angstrom": {"In39–O61": 3.01}, "largest_move_of_a_host_atom_angstrom": {"within 5 Å": 0.69, "beyond": 0.29}, "localised_orbitals": [{"eV": -0.22, "spin": "both", "filling": 1.0, "share_on_the_near_atoms": 0.59, "largest_shares": {"O61": 0.22, "O261": 0.21, "O207": 0.04, "O181": 0.04}}], "included_correction_for_periodic_images_eV": -0.01, "near_atoms_angstrom": {"O261": [0.0, 0.0, 0.0], "O61": [1.3, 0.4, 0.52], "Hf150": [1.21, 1.32, -1.3], "In39": [-1.41, 1.55, 1.17], "O225": [-0.29, 2.55, -0.28], "Hf151": [-0.3, -1.7, -2.02], "O207": [1.91, -1.72, -0.94], "O75": [0.95, -1.55, 2.07], "O100": [0.48, 0.03, -2.74], "Ga27": [1.45, 0.36, 2.44], "O125": [-2.91, 0.33, 0.07], "O192": [-1.44, -2.53, -0.28], "In32": [-1.27, -2.05, 1.96], "O70": [-1.72, -0.02, 2.6], "Ga31": [1.77, -2.55, 0.68], "O181": [0.5, 2.0, 2.49], "O106": [-2.31, -1.12, -2.29], "O102": [-2.14, 2.83, 2.68]}}, "change of HSE06's formation energy in a cell of twice the area, eV": 0.01, "higher_forms_without_the_electronic_search": {"r²SCAN": [{"eV_higher": 0.04, "net_spin_moment_mu_B": 0, "new_bonds_angstrom": {"O125–O261": 1.5, "Hf155–O261": 2.36, "Hf162–O261": 2.12}, "broken_bonds_angstrom": {"O125–Hf155": 3.24}}, {"eV_higher": 0.22, "net_spin_moment_mu_B": 0, "new_bonds_angstrom": {"In32–O261": 2.25, "O61–O261": 1.47, "Hf151–O261": 2.29}, "broken_bonds_angstrom": {"In32–O192": 2.64}}, {"eV_higher": 0.53, "net_spin_moment_mu_B": 0, "new_bonds_angstrom": {"In39–O261": 2.17, "O125–O261": 1.47, "Hf151–O261": 2.8}, "broken_bonds_angstrom": {"In39–O125": 2.86}}, {"eV_higher": 0.84, "net_spin_moment_mu_B": 2, "new_bonds_angstrom": {"In39–O261": 2.43, "Hf150–O261": 2.16, "Hf151–O261": 2.31}, "broken_bonds_angstrom": {"In39–O61": 3.64}}, {"eV_higher": 1.57, "net_spin_moment_mu_B": 0, "new_bonds_angstrom": {"Ga7–O181": 1.99, "Ga36–O102": 2.12, "In39–O96": 2.24, "In39–O204": 2.21, "In39–O261": 2.22, "Zn46–O61": 2.01, "Zn50–O238": 2.16, "Hf150–O261": 2.16, "O225–O261": 1.49}, "broken_bonds_angstrom": {"Ga7–O224": 2.69, "In39–O61": 4.63, "In39–O181": 3.29, "In39–O225": 2.52, "Ga40–O123": 2.57, "Zn46–O96": 3.16, "Zn49–O98": 3.07, "Zn50–O70": 3.02}}]}}, {"charge": "−1", "formation_energy_eV": {"HSE06": 2.89, "HISS": 3.41, "r²SCAN": 1.54}, "in_HSE06": {"net_spin_moment_mu_B": 1, "atoms": [{"atom": "O261", "bonds_angstrom": {"Hf150": 2.114, "Hf151": 2.264, "In39": 2.367}, "bond_angles_degrees": [97.7, 100.9, 149.4], "iao_charge": -0.65}, {"atom": "O61", "bonds_angstrom": {"Ga27": 1.855, "Hf150": 1.993}, "bond_angles_degrees": [149.7], "iao_charge": -0.57, "iao_charge_in_the_clean_stack": -0.79}, {"atom": "In39", "bonds_angstrom": {"O225": 2.067, "O70": 2.125, "O102": 2.154, "O125": 2.227, "O261": 2.367, "O181": 2.411}, "iao_charge": 1.18, "iao_charge_in_the_clean_stack": 1.18}], "new_bonds_angstrom": {"In39–O261": 2.37, "Hf150–O261": 2.11, "Hf151–O261": 2.26}, "broken_bonds_angstrom": {"In39–O61": 3.31}, "largest_move_of_a_host_atom_angstrom": {"within 5 Å": 1.11, "beyond": 0.29}, "hirshfeld_spins": {"O61": 0.5, "O261": 0.45}, "hyperfine_couplings_MHz": [{"atom": "O61", "isotope": "O-17", "isotropic": -57.9, "principal_values": [-233.5, 29.6, 30.2]}, {"atom": "O261", "isotope": "O-17", "isotropic": -65.2, "principal_values": [-218.1, 10.6, 11.8]}, {"atom": "Hf150", "isotope": "Hf-177", "isotropic": -26.5, "principal_values": [-27.4, -26.6, -25.7]}, {"atom": "O81", "isotope": "O-17", "isotropic": -7.0, "principal_values": [-15.6, -2.7, -2.6]}], "localised_orbitals": [{"eV": 3.23, "spin": "down", "filling": 0.0, "share_on_the_near_atoms": 0.9, "largest_shares": {"O61": 0.44, "O261": 0.39}}], "included_correction_for_periodic_images_eV": 0.04, "near_atoms_angstrom": {"O261": [-0.24, -0.06, -0.31], "O61": [1.73, 0.46, 0.54], "Hf150": [1.17, 1.23, -1.22], "In39": [-1.38, 1.44, 1.12], "Hf151": [-0.31, -1.63, -1.95], "O225": [-0.3, 2.55, -0.26], "O75": [0.93, -1.53, 2.05], "O207": [1.91, -1.74, -0.96], "Ga27": [1.53, 0.37, 2.38], "O100": [0.55, -0.01, -2.81], "O192": [-1.51, -2.57, -0.26], "O125": [-3.0, 0.32, 0.09], "In32": [-1.28, -2.07, 1.93], "O70": [-1.73, -0.04, 2.59], "Ga31": [1.77, -2.53, 0.67], "O181": [0.54, 1.98, 2.48], "O106": [-2.34, -1.1, -2.27], "O102": [-2.09, 2.79, 2.64]}}, "change of HSE06's formation energy in a cell of twice the area, eV": -0.07, "higher_forms_without_the_electronic_search": {"HSE06": [{"eV_higher": 0.05, "net_spin_moment_mu_B": 1, "new_bonds_angstrom": {"In39–O261": 2.26, "O61–Hf149": 2.69, "Hf150–O261": 2.05, "Hf151–O261": 2.15}, "broken_bonds_angstrom": {"In39–O61": 3.83}}], "r²SCAN": [{"eV_higher": 0.27, "net_spin_moment_mu_B": 1, "new_bonds_angstrom": {"Ga7–O181": 2.02, "Ga36–O102": 2.09, "In39–O96": 2.34, "In39–O204": 2.25, "Zn46–O61": 2.0, "Zn50–O238": 2.26, "Hf150–O261": 2.16, "Hf151–O261": 2.21}, "broken_bonds_angstrom": {"Ga7–O224": 2.71, "In32–O231": 2.57, "In39–O61": 4.42, "In39–O181": 3.18, "Zn46–O96": 3.23, "Zn49–O98": 3.09, "Zn50–O70": 3.11}}]}}, {"charge": "−2", "formation_energy_eV": {"HSE06": 4.34, "HISS": 5.31, "r²SCAN": 2.27}, "in_HSE06": {"net_spin_moment_mu_B": 0, "atoms": [{"atom": "O261", "bonds_angstrom": {"Hf150": 2.071, "Hf151": 2.115, "In32": 2.135}, "bond_angles_degrees": [101.5, 107.8, 146.6], "iao_charge": -0.8}, {"atom": "Ga7", "bonds_angstrom": {"O74": 1.882, "O225": 1.927, "O107": 1.952, "O133": 1.955, "O181": 2.004}, "iao_charge": 1.04, "iao_charge_in_the_clean_stack": 1.06}, {"atom": "O224", "bonds_angstrom": {"Hf152": 2.067, "Hf145": 2.096, "Hf157": 2.096}, "bond_angles_degrees": [102.9, 105.0, 135.3], "iao_charge": -0.76, "iao_charge_in_the_clean_stack": -0.78}, {"atom": "In32", "bonds_angstrom": {"O70": 2.082, "O261": 2.135, "O230": 2.14, "O192": 2.221, "O75": 2.224}, "iao_charge": 1.19, "iao_charge_in_the_clean_stack": 1.19}, {"atom": "O93", "bonds_angstrom": {"Ga6": 2.068, "In24": 2.123, "In37": 2.153}, "bond_angles_degrees": [98.1, 127.0, 134.9], "iao_charge": -0.89, "iao_charge_in_the_clean_stack": -0.83}, {"atom": "O231", "bonds_angstrom": {"Ga13": 1.935, "Zn44": 1.941, "In24": 2.132}, "bond_angles_degrees": [90.8, 104.1, 109.6], "iao_charge": -0.97, "iao_charge_in_the_clean_stack": -0.94}, {"atom": "In39", "bonds_angstrom": {"O102": 2.146, "O225": 2.162, "O70": 2.176, "O204": 2.193, "O125": 2.212, "O96": 2.309}, "iao_charge": 1.14, "iao_charge_in_the_clean_stack": 1.18}, {"atom": "O61", "bonds_angstrom": {"Ga27": 1.84, "Zn46": 1.993, "Hf150": 2.027}, "bond_angles_degrees": [99.0, 121.7, 131.0], "iao_charge": -0.91, "iao_charge_in_the_clean_stack": -0.79}], "new_bonds_angstrom": {"Ga7–O181": 2.0, "In32–O261": 2.13, "Ga36–O102": 2.12, "In39–O96": 2.31, "In39–O204": 2.19, "Zn46–O61": 1.99, "Zn50–O238": 2.21, "Hf150–O261": 2.07, "Hf151–O261": 2.12}, "broken_bonds_angstrom": {"Ga7–O224": 2.79, "In32–O93": 3.21, "In32–O231": 3.18, "In39–O61": 4.42, "In39–O181": 3.23, "Zn44–O110": 2.48, "Zn46–O96": 3.32, "Zn49–O98": 3.04, "Zn50–O70": 3.13}, "largest_move_of_a_host_atom_angstrom": {"within 5 Å": 1.49, "beyond": 0.76}, "included_correction_for_periodic_images_eV": 0.19, "near_atoms_angstrom": {"O261": [-0.34, -0.41, -0.39], "Hf150": [1.03, 0.99, -1.07], "O61": [2.1, 0.52, 0.59], "In32": [-1.18, -1.4, 1.3], "O225": [-0.43, 2.32, -0.11], "O75": [0.92, -1.44, 2.02], "Hf151": [-0.43, -1.74, -2.03], "O207": [2.0, -1.73, -0.91], "O100": [0.51, -0.13, -2.81], "Ga27": [1.61, 0.49, 2.36], "O70": [-1.43, 0.25, 2.55], "In39": [-2.1, 1.78, 1.16], "O125": [-3.13, 0.23, -0.03], "Ga31": [1.77, -2.53, 0.7], "O192": [-1.64, -2.73, -0.42], "O181": [0.83, 2.29, 2.42], "O106": [-2.42, -1.2, -2.4], "Ga7": [0.79, 3.48, 0.82], "O74": [2.15, 2.96, -0.38], "O230": [-3.27, -1.83, 1.45], "Hf145": [-1.43, 3.45, -1.84], "O204": [-3.04, 2.87, -0.5], "Zn46": [4.0, 1.07, 0.79], "O102": [-1.76, 3.01, 2.89], "In37": [-0.8, -0.1, 4.54], "Ga6": [1.46, -2.23, 3.8], "Hf152": [-0.82, -4.67, -0.44], "O93": [-0.54, -2.23, 4.33], "O107": [-0.6, 4.82, 1.08], "O96": [-4.11, 1.7, 2.29], "O224": [0.11, 4.84, -1.52], "O231": [-2.03, -4.24, 2.44], "O133": [1.91, 4.62, 1.94], "Zn44": [-3.83, -3.76, 1.9], "Ga13": [-2.12, 4.84, 2.72], "Hf157": [1.49, -5.16, -2.75], "In24": [-1.81, -3.92, 4.54]}}, "higher_forms_without_the_electronic_search": {"HSE06": [{"eV_higher": 0.13, "net_spin_moment_mu_B": 0, "new_bonds_angstrom": {"In39–O261": 2.25, "Zn46–O61": 2.29, "O61–Hf149": 2.48, "Hf150–O261": 2.06, "Hf151–O261": 2.17}, "broken_bonds_angstrom": {"In39–O61": 3.98}}], "r²SCAN": [{"eV_higher": 0.31, "net_spin_moment_mu_B": 0, "new_bonds_angstrom": {"Ga27–O261": 2.07, "In39–O261": 2.15, "Zn46–O61": 2.16, "O61–Hf149": 2.2, "Hf150–O261": 2.08}, "broken_bonds_angstrom": {"Ga27–O240": 2.73, "In39–O61": 4.28}}]}}], "to_add_to_HSE06's_formation_energies_eV": {"with O from amorphous HfO₂ that is in equilibrium with the element Hf": 5.2}, "charges_tried_and_not_held": {"r²SCAN": {"+2": "a hole lay in the stack's own filled states, wholly or in part"}}, "agreement_of_the_functionals": {"formation_energies_of_one_sign": "4 of 5"}, "run_times": ["r²SCAN relaxation in our DFT code, 31 runs (260 to 261 atoms): 214 to 2,412 s each on 16 vCPUs (AMD EPYC, AMD EPYC 9755, AMD EPYC 9R45, Intel Xeon, Intel Xeon 6975P-C).", "search of the defect's forms with the learned potential PET-MAD, 2 runs (261 atoms): 568 to 750 s each on 16 vCPUs (AMD EPYC, Intel Xeon).", "r²SCAN single point with a search for lower states in our DFT code, 5 runs (260 to 261 atoms): 180 to 535 s each on 32 vCPUs (AMD EPYC, AMD EPYC 9755, Intel Xeon).", "r²SCAN rough single points on the proposed forms in our DFT code, 8 runs (261 atoms): 249 to 371 s each on 16 vCPUs (AMD EPYC, Intel Xeon).", "relaxations with a learned potential, and not DFT, 8 runs (261 atoms): 8 to 21 s each on one shared H100.", "HSE06 relaxation in our DFT code, 8 runs (260 to 261 atoms): 405 to 4,826 s each on 32 vCPUs (AMD EPYC, Intel Xeon).", "HSE06 single point with a search for lower states in our DFT code, 8 runs (260 to 261 atoms): 1,134 to 11,337 s each on 32 vCPUs (AMD EPYC, Intel Xeon).", "HSE06 relaxation in our DFT code, 8 runs (261 to 521 atoms): 46 to 168 s each on one H100.", "HSE06 single point with a search for lower states in our DFT code, 2 runs (261 atoms): 63 s each on one H100.", "HISS single point with a search for lower states in our DFT code, 6 runs (260 to 261 atoms): 1,759 to 2,713 s each on 32 vCPUs (AMD EPYC, Intel Xeon).", "TASK single point with a search for lower states in our DFT code, 6 runs (260 to 261 atoms): 188 to 485 s each on 32 vCPUs (AMD EPYC, Intel Xeon).", "HSE06 relaxation in our DFT code (520 atoms): 54 s on one H200."]}